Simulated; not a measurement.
{"formula": "Sr4BiNTe", "space_group": "I4mm", "property": "electronic permittivity and Born charges", "method": {"name": "HSE06 perturbation theory, with the ions held, on the structure from r²SCAN+rVV10", "program": "dft", "known_error": "In our tests of HSE06 on 19 crystals without moments, the electronic permittivity was typically 2% from the measured one, and at worst 35% too low."}, "notes": ["The indices and the reflectance, at normal incidence, hold well below the gap and above the vibrations, and the polarisability is by Clausius and Mossotti's relation. A single permittivity is a mean over directions, and the single index and the reflectance follow from the mean electronic permittivity. The principal indices are listed lowest first, and the birefringence is their spread.", "Tensors have x along a and y in the plane of a and b, and a Born tensor is that of the atom at its site's listed position, with a row for each direction of the field. An element's sites are numbered in the structure's order.", "The structure's stability wasn't tested in HSE06.", "The values leave out spin–orbit coupling.", "The remaining notes are on the crystal's structure and ground state.", "Without spin–orbit coupling, the gap in r²SCAN+rVV10 of a compound of Pb, Bi or Po can be far wider than the real one, as it is in PbTe and Bi₂Te₃.", "With spin–orbit coupling a gap in r²SCAN+rVV10 is usually too narrow, so it needn't be nearer the real one than the gap without."], "caution": "Some of these results are doubtful; see the notes after them.", "structure": {"cell": {"a": 5.073, "c": 17.073}, "sites": [["Sr", "2a", 0, 0, 0], ["Sr", "2a", 0, 0, 0.3198], ["Sr", "4b", 0, 0.5, 0.1603], ["Bi", "2a", 0, 0, 0.8003], ["N", "2a", 0, 0, 0.1457], ["Te", "2a", 0, 0, 0.5173]], "relaxed_in": "r²SCAN+rVV10", "starting_structure": "a calculated one, made by putting other elements into a structure from the Materials Project or the Crystallography Open Database and relaxing it with the learned potential PET-OMat"}, "values": {"electronic_permittivity": 6.99, "refractive_index": 2.64, "principal_refractive_indices": [2.574, 2.678, 2.678], "birefringence": 0.104, "reflectance_below_the_gap": 0.204, "electronic_polarisability_Å3_per_formula_unit": 34.9, "electronic_permittivity_tensor": [[7.17, 0, 0], [0, 7.17, 0], [0, 0, 6.63]], "born_charges_e": [{"site": "Sr1", "mean": 2.53, "tensor": [[2.29, 0, 0], [0, 2.29, 0], [0, 0, 3.0]]}, {"site": "Sr2", "mean": 2.38, "tensor": [[2.52, 0, 0], [0, 2.52, 0], [0, 0, 2.11]]}, {"site": "Sr3", "mean": 2.22, "tensor": [[2.47, 0, 0], [0, 2.36, 0], [0, 0, 1.82]]}, {"site": "Bi", "mean": -2.82, "tensor": [[-3.01, 0, 0], [0, -3.01, 0], [0, 0, -2.44]]}, {"site": "N", "mean": -3.96, "tensor": [[-4.12, 0, 0], [0, -4.12, 0], [0, 0, -3.64]]}, {"site": "Te", "mean": -2.56, "tensor": [[-2.51, 0, 0], [0, -2.51, 0], [0, 0, -2.67]]}]}, "ground_state": {"method": "r²SCAN+rVV10", "program": "dft", "energy_above_hull_meV_per_atom": 31, "magnetic_order": "none"}, "notes_on_the_results": {"notes": ["Those differ slightly, which adds to the error of any difference between the runs, and can by itself fail a check.", "The field's k-mesh was a little too coarse. So HSE06's response is corrected by two thirds of the change that r²SCAN shows from that mesh to a converged one, since HSE06's electronic permittivity changed by about that share in our tests. Uncorrected, the mean electronic permittivity is 6.78.", "Where the gap without exact exchange is narrow or closed, as it is here, HSE06's electronic permittivity can be far off."]}, "run_times": {"this_property": ["HSE06 single point (7 atoms, 36 k-points): 18 s on 16 vCPUs (Intel Xeon).", "HSE06 DFPT permittivity and Born charges with their ground state (7 atoms, 36 k-points): 11 min on 16 vCPUs (Intel Xeon).", "r²SCAN DFPT permittivity and Born charges with their ground state (7 atoms, 36 k-points): 81 s on 4 vCPUs (Intel Xeon).", "r²SCAN DFPT permittivity and Born charges with their ground state (7 atoms, 100 k-points, further k-points of its own for the field's response): 25 s on 16 vCPUs (AMD EPYC).", "Together these used 3.3 vCPU-hours."]}}